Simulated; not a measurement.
{"property": "core-level binding energies and their shifts (XPS)", "surface": "Ru(0001), with a full layer of H in fcc hollows", "species": "AlEt3 (triethylaluminium), adsorbed whole. No atom of it is within bonding distance of the surface, and it has no ordinary hydrogen bond.", "structure_from": "r²SCAN+rVV10 in our DFT code relaxed it, after a search with a learned potential. It's the lowest structure found in which the adsorbate stays whole, and its reactions, which may lead lower, weren't searched for. In that functional it lies at -0.87 eV from the clean slab and the free adsorbate.", "series": ["Core levels after adsorption of compounds of Al on Ru(0001), with a full layer of H in fcc hollows, changing the ligands", "Core levels after adsorption of AlEt3 on Ru(0001), changing how the surface is ended"], "slab": "The slab was cut from the bulk crystal, with 4 atomic layers. The lowest 2 are held at the bulk's places. Here its cell has 64 Ru, 31 H, Al and 6 C in all, on 1.01 nm², which makes 0.99 of the added species per nm².", "definition": "A binding energy is the energy that takes one electron out of that atom's core shell, with the other electrons relaxed and the nuclei held, as in the main line of an X-ray photoelectron spectrum (XPS). It counts from the Fermi level. For a shift from a gas, the clean face's work function is added. A shift is this line less the other, so that a positive one is a higher binding energy. Its initial-state part is the change in the depth of the shell's Kohn–Sham level without a hole, and its final-state part is the rest, which is negative where the hole is better screened. Satellites, multiplets and vibrations are left out.", "method": "Plane-wave PAW DFT in VASP 6.6.1, in r²SCAN, RPBE and PBEsol, all on that one structure, with a cutoff of 450 eV, real-space projectors, Gaussian smearing of 0.15 eV, a shifted 3×3 mesh, and the Coulomb kernel cut off across the vacuum. The PAW files are Ru, H, Al_GW and C. Each energy is the difference of two self-consistent total energies, with and without the hole (ΔSCF). The hole is spherical and has no spin, and the rest of the core is frozen. The runs have no spin. The electron goes to the Fermi level. Our own classical correction, for a charge and its mirror image with the calculated dipole, takes out the repulsion of the hole's periodic images. Charges are Bader's, from critic2, and count the hole's own. They're only a rough guide to a shift, since a hole makes its atom's basin swell, and the border between two atoms of one element moves easily. So a species' gain of Bader electrons overstates what the hole draws from the slab, most of all where its atom is bonded to the surface. A bond here is a distance within about 0.4 Å of the sum of two covalent radii.", "scale": "The calculation gives only differences, so each functional is made to match one measured line of each element, which no shift depends on: Al 2p3/2 at 72.7 eV from the Fermi level in aluminium (as given by Preobrajenski et al., 2021); C 1s at 290.84 eV in CH4 gas (as given by Wang and Chong, 2025); Ru 3d5/2 at 280 eV from the Fermi level in ruthenium (as given by the X-Ray Data Booklet).", "known_errors": "Our lab check was on faces of metals, clean and with atoms or small molecules. r²SCAN missed 19 measured shifts of the substrate's own top atoms by 0.07 eV on average, or 20% of their mean size (RPBE by 0.06 eV and PBEsol by 0.06 eV), and by 0.1 at most, and had the right sign in 15 of the 15 of 0.2 eV or more. It missed 34 binding energies by 0.20 eV on average, or 0.05% (RPBE by 0.26 eV and PBEsol by 0.27 eV), and by 0.7 at most. In a change of those from one species or surface to another it missed by 0.29 eV, or 23% of the changes' mean size. That met our own marks. It had no case like this one, with such a species on this sort of substrate, so these values' errors may be larger. The scale of Al is set in a metallic crystal, and carries over to other materials less well. On such scales r²SCAN's binding energies of gases were off from measurements by -0.1 to +0.1 eV for Sn, -1.2 to -0.3 eV for Ti, -1.1 to -0.3 eV for Cr, +0.3 to +0.4 eV for Fe and +0.2 to +0.9 eV for Co (at most 0.3%), and no other element was tested. A distance between such a line and another element's has that error too, and shifts between like compounds should be surer. On the molecules by which we chose the PAW files, r²SCAN's shifts differed on average from those of all-electron PySCF, whose whole core relaxes, by 0.15 eV for Al (6%; 6 molecules; 0.09 eV in the final-state part alone), 0.05 eV for C (1%; 10 molecules; 0.03 eV in the final-state part alone) and 0.34 eV for Ru (5%; 3 molecules; 0.07 eV in the final-state part alone). In tests on Al, Cu or Ru, a line moved by 0.02 eV on average and 0.07 at most with the holes twice as far apart, at the same coverage (6 holes, in PBEsol); by 0.01 eV on average and 0.02 at most with a finer k-mesh (6 holes, in PBEsol); by 0.04 eV on average and 0.14 at most with a cutoff of 600 eV and exact projectors (6 holes, in r²SCAN). At the top of a tall species the holes' distance moved one by 0.11 eV. No thicker slab of a metal was tested. No shift of a surface species from a free molecule was checked against measurements, and such a one also has the error of the face's vacuum level. The lines are for this coverage, and include the field of the species in the other cells. In three PBEsol tests outside metals, a quarter of the coverage moved a line by 0.14 to 0.37 eV, or 14 to 27% of the species' change to the vacuum level. A line also depends on its structure: bonds 0.02 Å shorter moved one molecule's Hf 4f by 0.22 eV.", "substrate": {"about": "Its own lines are of a hole in a supercell of 96 atoms of the bulk crystal, at the slab's calculated lattice. The scales' crystals have lattices of their own, so even a pure metal's line can differ a little from the one that sets its scale.", "binding_energy_eV": {"Ru 3d5/2": {"r²SCAN": 279.99, "RPBE": 280.0, "PBEsol": 279.99}}, "clean_face's_work_function_eV": {"r²SCAN": 5.0, "RPBE": 4.84, "PBEsol": 5.03}, "work_function_with_the_species_in_r²SCAN_eV": 5.02}, "lines": [{"line": "Al 2p3/2", "atom": "Al1", "which_is": "Al in AlEt3 (which has no bond to the surface), bonded to 3 C", "atoms_like_it_with_itself": 1, "bond_lengths_ang": {"C": [1.97, 1.97, 1.97]}, "height_over_the_clean_face's_outermost_heavy_atom_ang": 3.6, "doubt": "The hole draws much of an electron from the slab, although its species has no bond to the surface. That state may be weak in a spectrum, whose main line would then lie higher.", "binding_energy_eV": {"r²SCAN": 72.17, "RPBE": 72.21, "PBEsol": 72.12}, "shifts": [{"from": "free AlEt3's Al bonded to 3 C", "eV": {"r²SCAN": -1.73, "RPBE": -1.8, "PBEsol": -1.73}, "initial-state_part_in_r²SCAN_eV": 0.02, "final-state_part_in_r²SCAN_eV": -1.75}], "in_r²SCAN": {"bader_charge_without_and_with_the_hole_e": [2.21, 2.04], "species'_gain_of_bader_electrons_with_the_hole": 0.49, "correction_for_the_hole's_images_already_included_eV": -0.11}}, {"line": "C 1s", "atom": "C2", "which_is": "C in AlEt3 (which has no bond to the surface), bonded to 2 H, C and Al", "atoms_like_it_with_itself": 3, "bond_lengths_ang": {"H": [1.1, 1.1], "C": [1.53], "Al": [1.97]}, "height_over_the_clean_face's_outermost_heavy_atom_ang": 3.8, "binding_energy_eV": {"r²SCAN": 282.78, "RPBE": 282.87, "PBEsol": 282.89}, "shifts": [{"from": "free AlEt3's C bonded to 2 H, C and Al", "eV": {"r²SCAN": -1.57, "RPBE": -1.63, "PBEsol": -1.56}, "initial-state_part_in_r²SCAN_eV": 0.0, "final-state_part_in_r²SCAN_eV": -1.57}], "in_r²SCAN": {"bader_charge_without_and_with_the_hole_e": [-0.64, -1.31], "species'_gain_of_bader_electrons_with_the_hole": 0.23, "correction_for_the_hole's_images_already_included_eV": -0.21}}, {"line": "C 1s", "atom": "C3", "which_is": "C in AlEt3 (which has no bond to the surface), bonded to 3 H and C", "atoms_like_it_with_itself": 3, "bond_lengths_ang": {"H": [1.09, 1.1, 1.1], "C": [1.53]}, "height_over_the_clean_face's_outermost_heavy_atom_ang": 3.9, "binding_energy_eV": {"r²SCAN": 283.77, "RPBE": 283.83, "PBEsol": 283.77}, "shifts": [{"from": "free AlEt3's C bonded to 3 H and C", "eV": {"r²SCAN": -1.58, "RPBE": -1.63, "PBEsol": -1.57}, "initial-state_part_in_r²SCAN_eV": 0.01, "final-state_part_in_r²SCAN_eV": -1.59}], "in_r²SCAN": {"bader_charge_without_and_with_the_hole_e": [-0.01, -1.08], "species'_gain_of_bader_electrons_with_the_hole": 0.22, "correction_for_the_hole's_images_already_included_eV": -0.22}}], "agreement_of_the_functionals": {"shifts_whose_sign_they_agree_on": 3, "shifts_whose_sign_they_disagree_on": 0, "their_mean_span": "0.06 eV, or 4% of the shifts' mean size"}, "structure": {"about": "In Å, with z along the outward normal. The atoms with lines are numbered, and the rest of the species and the slab's nearest atoms follow.", "cell_ang": [[10.788, 0.0, 0.0], [-5.394, 9.343, 0.0], [0.0, 0.0, 22.0]], "atoms": ["Al1 0.00 0.00 0.00", "C2 -0.72 -1.82 0.26", "C3 -2.24 -1.94 0.29", "C 2.80 -0.97 0.28", "C 1.94 0.29 0.26", "H 3.86 -0.76 0.43", "H 2.49 -1.65 1.08", "H 2.72 -1.54 -0.65", "H 2.34 1.03 -0.45", "H 2.00 0.80 1.23", "H -2.69 -1.59 -0.65", "H -2.59 -2.97 0.44", "H -2.67 -1.33 1.08", "H -0.31 -2.13 1.23", "H -0.28 -2.54 -0.45", "C -0.56 2.91 0.28", "C -1.22 1.53 0.26", "H 0.19 2.98 1.07", "H -0.04 3.13 -0.66", "H -1.28 3.72 0.43", "H -2.06 1.51 -0.45", "H -1.69 1.33 1.24", "H -1.38 2.34 -2.56", "H 2.69 0.01 -2.56", "H -1.37 -2.35 -2.56", "H 4.04 -2.34 -2.54", "H -0.02 4.69 -2.54", "H 1.34 2.34 -2.54", "H -4.08 -2.34 -2.54", "H -2.73 0.01 -2.54", "H 1.32 -2.35 -2.54", "H -0.02 0.00 -2.50", "Ru -0.02 3.12 -3.58", "Ru 2.67 -1.56 -3.58", "Ru -2.72 -1.55 -3.58", "H 4.02 2.34 -2.54", "H -0.02 -4.67 -2.54", "H 6.72 2.34 -2.54", "Ru -1.37 0.78 -3.57", "Ru -0.02 -1.55 -3.57", "Ru 1.32 0.78 -3.57", "H 5.37 0.00 -2.53", "H -2.72 4.67 -2.53", "H -2.72 -4.67 -2.53", "Ru 4.03 0.78 -3.57", "Ru -1.38 -3.89 -3.57"]}, "run_times": ["the ground state of a slab in VASP, in PBEsol and then RPBE and then r²SCAN (102 atoms): 2,567 s on 16 vCPUs (AMD EPYC).", "a core hole of a slab in VASP, in PBEsol and then RPBE and then r²SCAN, 3 runs (102 atoms): 1,353 to 2,101 s each on 16 vCPUs (AMD EPYC, Intel Xeon)."]}